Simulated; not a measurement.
{"formula": "Er2ReC2", "space_group": "Pnma", "property": "Bader charges", "method": {"name": "r²SCAN, with Bader's analysis of the density", "program": "our DFT code", "known_error": "In our tests on ten compounds of lanthanides with 4f in the core, our DFT code's charge on the lanthanide was 0.03 to 0.08 e higher than VASP's, and no other element's differed by more."}, "notes": ["Sites are numbered by element in the order of the structure's list, and are given only where an element's atoms differ by 0.05 e or more.", "A Bader charge is not an oxidation state: in a salt it's usually smaller, and in an alloy it also counts how the atoms share the space.", "Our own script averages the atoms' charges, and gives any maximum of the density on a bond between two like atoms of a non-metal or metalloid to those atoms.", "Electrons between the atoms, as in an electride, count as an atom's unless the density has a maximum there.", "The values leave out spin–orbit coupling.", "The remaining notes are on the crystal's structure and ground state.", "Er is calculated as trivalent, with its 4f electrons held in the core, so their moment and levels are left out. Its PAW file is pslibrary's, regenerated with an added f projector that was set by agreement with VASP.", "The ground state's values with spin–orbit coupling are our DFT code's without it, plus the changes that VASP finds in r²SCAN, since our DFT code can't add it with our PAW files that hold 4f electrons in the core."], "structure": {"cell": {"a": 6.504, "b": 5.042, "c": 9.755}, "sites": [["Er", "4c", 0.0343, 0.25, 0.2164], ["Er", "4c", 0.1783, 0.25, 0.5571], ["Re", "4c", 0.2189, 0.25, 0.8673], ["C", "4c", 0.3238, 0.25, 0.0505], ["C", "4c", 0.4511, 0.25, 0.7409]], "relaxed_in": "r²SCAN", "starting_structure": "a calculated one from the Materials Project"}, "values": {"mean_charges_e": {"Er": 1.66, "Re": 0.07, "C": -1.7}, "charges_of_unlike_sites_e": {"Er1": 1.61, "Er2": 1.71, "C1": -1.78, "C2": -1.61}, "mean_basin_volumes_Å3": {"Er": 15.0, "Re": 21.9, "C": 14.0}}, "ground_state": {"method": "r²SCAN", "program": "our DFT code", "energy_above_hull_meV_per_atom": 0, "magnetic_order_without_4f_moments": "none"}, "run_times": {"this_property": ["Our DFT code, r²SCAN single point with Bader charges (20 atoms, 288 k-points): 36 s on 16 vCPUs (AMD EPYC)."]}}